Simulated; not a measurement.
{"formula": "Ra3MnSn2O9", "space_group": "P-3m1", "property": "Mössbauer parameters", "of": {"nucleus": "119Sn"}, "method": {"name": "r²SCAN", "program": "dft", "known_error": "In our tests its isomer shifts missed 27 measured ones by 0.12 mm/s on average, and its splittings were typically a quarter off, and too large for tin(II)."}, "notes": ["The parameters are for atoms at rest. Velocities are for the γ ray of 23.87 keV. They are calculated without the U, on the structure and in the magnetic order that r²SCAN+U gave. The splitting has the sign of eQVzz, for the excited level's tabulated quadrupole moment Q of −132 mb (Stone, IAEA, INDC(NDS)-0833, 2021).", "The hyperfine field rests on the calculated magnetic order, leaves out its orbital and dipolar parts, and isn't given as a value. At Sb in Pd₂MnSb it was 15% too large (Phys. Rev. C 13, OSTI 7362589).", "The isomer shift is against CaSnO₃ or SnO₂, from the density at the nucleus by a straight line that is fitted to the measured shifts of 27 sites. How well it ranks similar crystals hasn't been tested.", "Spin–orbit coupling is left out, which can move the gradients at and beside Sn. In our tests it moved some heavy elements' by next to nothing, and Bi's in Bi₂Se₃ by over half.", "The gradients are those of the magnetic state, whose order, uneven filling of the orbitals or slight distortion can give a site a gradient or an asymmetry that the structure's symmetry forbids.", "The remaining notes are on the crystal's structure and ground state.", "Nearly all the compounds of Ra from which the hull is built are copies of like elements' compounds, so a missing competing phase is likelier than usual.", "In our tests on oxides, the gap in r²SCAN with a U missed measured ones by 0.5 eV on average, and was about as often too wide as too narrow.", "r²SCAN+U can choose the wrong magnetic order, or give one to a crystal that really has none."], "caution": "The crystal's structure or ground state is in some doubt; see the notes after the results.", "structure": {"cell": {"a": 5.817, "c": 7.121}, "sites": [["Ra", "1a", 0, 0, 0], ["Ra", "2d", "1/3", "2/3", 0.3369], ["Mn", "1b", 0, 0, 0.5], ["Sn", "2d", "1/3", "2/3", 0.8279], ["O", "3e", 0.5, 0, 0], ["O", "6i", 0.1608, 0.8392, 0.6603]], "relaxed_in": "r²SCAN+U (U = 1.7 eV on Mn)", "starting_structure": "a guess, made by putting other elements into a structure that a learned potential had relaxed, and scaling its cell"}, "values": {"sites": {"Sn": {"isomer_shift_mm_per_s": 0.15, "quadrupole_splitting_mm_per_s": 0.02, "Vzz_1e21_V_per_m2": -0.25, "asymmetry": 0.01, "Vzz_axis": "along c", "contact_hyperfine_field_T": null}}}, "ground_state": {"method": "r²SCAN+U", "program": "dft", "energy_above_hull_meV_per_atom": 86, "magnetic_order": "antiferromagnetic", "kind_of_order_is_decided_in_this_method": false}, "notes_on_the_results": {"notes": ["At Sn the calculation gives a contact hyperfine field of size 2.4 T.", "By Löwdin's projections, Sn's valence shell holds 0.75 s and 1.47 p electrons, of which the p orbital along the axis of Vzz holds 0.49 electrons, and the two across it 0.49 each on average. These counts move charge from anions to cations, so they compare only between sites with like neighbours, and to about 0.03 electron. In our tests an imbalance of under 0.2 electron followed the gradient poorly. In a few test crystals an s electron was worth about +3.6 mm/s of shift, and a p electron −0.4.", "The remaining notes are on the crystal's structure and ground state.", "The magnetic order is undecided, since the lowest states are too close to rank with confidence.", "The gap depends on the order: in r²SCAN+U and on the same k-points, another state, with a net moment of 3.0 μB per formula unit, has a gap that is 0.25 eV narrower."]}, "run_times": {"this_property": ["r²SCAN single point, 3 runs (30 atoms, spin-polarised): from 10 s (24 k-points) to 22 s (90 k-points) on 16 vCPUs (AMD EPYC), summing to 50 s.", "r²SCAN single point with electric field gradients (30 atoms, 90 k-points, spin-polarised): 53 s on 16 vCPUs (Intel Xeon).", "Together these used 27 vCPU-minutes."]}}